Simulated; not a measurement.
{"material": "amorphous SiO₂/largely crystalline HfO₂ with an oxide layer of 75% U and 25% Al", "family": "dipole layers between amorphous silica and largely crystalline hafnia", "design": {"dopant": "U", "codopant": "Al", "share": 25}, "added_cations_1e14_per_cm2": {"Al": 1.81, "U": 5.44}, "method": "Learned potentials made this structure. NEP89 quenched the two films, and PET-MAD relaxed them, and then, with every mass set to 25 u, melted the middle of the stack at 5000 K, held it at 3200 K for 4.5 ps, cooled it to 1400 K in 9 ps and then to 100 K, and relaxed it. r²SCAN at 500 eV (PAW, Γ point, dipole correction) then relaxed it for up to 12 steps, towards 0.12 eV/Å. Atoms tagged 0 stayed where the potentials put them, and those tagged 2 moved as one body. The undoped stacks' and crystalline oxides' values were calculated beforehand in the DFT code, with the same PAW files. A threshold shift is the vacuum step of a blank, which is the same stack with a layer of HfO₂, less this stack's.", "check_against_measurements": "This method missed its check: for six elements, differences between mean shifts were 0.32 V off, where 0.25 was allowed and predicting no change gives 0.44. That supports a large change's direction, and not its size. The other quantities are unchecked. Measured with Al alone, in other stacks: +40 mV for each 10¹⁴/cm² (Suarez-Segovia et al., IEEE Electron Device Letters), and +0.12 V for 0.56 nm of its oxide (Zheng et al., IEEE Transactions on Electron Devices, 2022). No measured shift was compared for U.", "limits": "There is no silicon channel, gate metal or fixed charge, and the layer was put at the interface by hand. The potentials have no explicit long-range electrostatics. PET-MAD's energies favour large dipoles more than r²SCAN's do, so it probably exaggerates differences between layers. The slab's free faces can set its gap. The melt's height is fixed by an assumed volume for each oxide, which the added thickness mostly repeats.", "note": "This is one small glass. Its step scatters from glass to glass by 0.6 to 1.2 V, depending on the layer, so only the mean of many is a prediction. A state's shares are as the DFT code divides it among the atoms, and another division would give other shares.", "zero_of_the_shifts": "The blank only adds HfO₂ to HfO₂, which should shift nothing, yet its vacuum step lies 0.26 ± 0.05 V from that of the stack with no layer, for an unknown cause. So the zero of these shifts is unsure by about that much, and those from the blank were mostly more negative than the measured ones. This layer's mean shift is negative from the blank and positive from the stack with no layer, so the calculation doesn't show which way it moves a threshold.", "threshold_shift_of_all_cells_V": {"mean": -0.113, "standard_error": 0.063, "cells": 118, "mean_from_the_stack_with_no_layer": 0.161}, "r2SCAN": {"vacuum_step_hafnia_less_silica_eV": -2.184, "slab_gap_eV": 1.426, "highest_filled_state_shares": {"Si": 0.01, "O": 0.8, "Hf": 0.01, "U": 0.17, "Al": 0.01}, "lowest_empty_state_shares": {"Si": 0.0, "O": 0.11, "Hf": 0.0, "U": 0.88, "Al": 0.0}, "threshold_shift_V": 0.042, "largest_force_left_eV_per_angstrom": 0.09, "dopants": {"Al": {"effective_coordination_number": 4.23, "oxygen_bond_angstrom": 1.821, "share_of_its_oxygens_on_Si": 0.44, "share_of_its_oxygens_on_Hf": 0.78}, "U": {"effective_coordination_number": 4.52, "oxygen_bond_angstrom": 2.012, "share_of_its_oxygens_on_Si": 0.14, "share_of_its_oxygens_on_Hf": 0.72}}, "Si_O_Si_bridges": 41, "oxygens_on_one_Si": 14, "O_O_bonds": 0}, "structure_from_the_learned_potentials": {"cell_angstrom": [10.5, 10.5, 30.0], "elements": "Si Si O O O Si O Si Si O O Si O O Si O O O O O O Si O O Si Si Si Si O O O Si O O O O Si O Si O O O O O Si O O O Si O O Si O Si O O Si O O O Si O Si O O O O O Si O Si O Hf O Hf O O O O O O O O O Hf Hf Hf Hf O O O O O O O Hf Hf Hf O O O O O Hf Hf O O O O Hf O Hf O O O Hf O Hf Hf O Hf O O Hf O O O O Hf Hf Hf O Hf O O O O O Hf O Hf O O O U Al O O U O O O U O O O O U U O O O Al O O O O U O O O O O", "tags": "11010011101110000100101101000010011000100000001101111100010111110011101111111111112121212122211211222122222122221212212212121221212111212111122211111111111111111111111111111", "positions_angstrom": [[8.463, 6.762, 12.149], [5.73, 7.564, 9.478], [6.332, 1.3, 5.163], [3.733, 4.333, 11.975], [5.314, 8.679, 8.37], [4.929, 1.329, 6.017], [4.638, 1.956, 11.36], [7.668, 4.08, 10.506], [8.935, 1.351, 11.613], [9.841, 3.925, 6.89], [6.044, 4.083, 10.635], [2.457, 3.191, 15.611], [1.248, 3.414, 11.412], [1.359, 10.039, 5.409], [8.41, 9.022, 7.357], [3.289, 8.158, 5.59], [5.456, 6.79, 6.386], [8.225, 5.439, 11.217], [3.045, 9.826, 7.602], [9.927, 9.384, 6.928], [4.521, 6.625, 9.974], [8.284, 3.799, 7.352], [5.918, 3.386, 13.144], [3.961, 2.502, 15.453], [10.483, 0.13, 6.055], [9.713, 8.568, 18.437], [7.74, 1.018, 5.937], [6.879, 6.454, 7.081], [4.402, 2.863, 6.097], [0.426, 1.409, 6.925], [2.329, 1.394, 10.188], [3.821, 6.833, 6.369], [3.861, 0.31, 5.326], [0.471, 2.273, 19.079], [7.236, 7.036, 13.19], [8.003, 7.577, 6.752], [0.567, 2.962, 7.316], [3.082, 6.84, 7.847], [0.977, 2.249, 10.32], [7.867, 2.301, 6.924], [8.279, 9.181, 8.949], [9.19, 0.723, 5.184], [6.716, 6.516, 8.7], [3.444, 5.372, 5.742], [4.472, 10.071, 8.376], [1.948, 3.514, 6.742], [7.991, 0.08, 11.195], [4.294, 10.347, 9.94], [2.856, 9.693, 5.972], [6.509, 9.104, 17.151], [10.286, 1.249, 10.726], [3.441, 5.813, 9.072], [6.414, 8.421, 10.657], [0.17, 5.563, 13.691], [8.104, 3.951, 8.943], [0.556, 2.949, 8.934], [3.469, 4.04, 6.692], [5.692, 9.31, 13.979], [7.447, 10.14, 6.719], [2.694, 4.786, 15.569], [5.066, 3.446, 11.762], [3.437, 10.28, 15.475], [2.203, 4.709, 11.608], [1.577, 5.521, 12.866], [3.98, 4.497, 8.197], [5.157, 0.792, 7.55], [2.27, 5.441, 10.128], [1.432, 8.49, 14.751], [3.567, 0.784, 11.048], [7.414, 4.981, 6.656], [7.891, 9.12, 10.516], [8.836, 8.04, 11.221], [7.898, 6.694, 20.574], [5.846, 1.081, 16.639], [9.073, 5.557, 16.81], [2.497, 7.39, 21.013], [6.283, 5.342, 20.759], [7.477, 6.772, 16.028], [8.237, 8.198, 19.1], [7.796, 2.898, 19.221], [5.928, 2.583, 21.066], [9.929, 7.618, 17.105], [2.469, 9.46, 24.829], [7.958, 5.461, 18.717], [2.466, 2.776, 23.303], [4.16, 1.01, 20.658], [5.966, 8.025, 23.309], [6.064, 9.186, 19.21], [4.217, 6.622, 22.823], [1.078, 4.77, 20.29], [9.468, 9.456, 24.833], [7.716, 9.144, 23.016], [2.466, 1.4, 24.775], [7.403, 0.358, 18.888], [2.756, 10.14, 20.629], [4.219, 0.111, 24.4], [7.533, 1.468, 20.685], [3.793, 1.033, 17.053], [2.467, 6.65, 24.778], [0.717, 9.143, 23.013], [0.72, 6.622, 22.822], [2.133, 2.405, 17.077], [0.717, 3.893, 23.01], [5.967, 2.777, 23.303], [7.718, 0.109, 24.401], [2.464, 4.208, 24.83], [7.715, 6.624, 22.822], [2.668, 4.867, 18.056], [4.216, 1.372, 22.819], [7.717, 5.36, 24.402], [0.719, 1.372, 22.817], [9.467, 2.776, 23.303], [5.933, 10.483, 20.823], [5.968, 4.205, 24.832], [9.365, 5.366, 20.896], [4.216, 5.36, 24.404], [7.718, 1.372, 22.818], [3.756, 6.075, 16.649], [0.718, 5.359, 24.401], [9.467, 6.647, 24.776], [9.593, 3.799, 19.615], [4.217, 3.894, 23.015], [2.317, 7.453, 17.183], [9.467, 8.026, 23.307], [2.634, 2.483, 21.067], [4.22, 9.146, 23.012], [9.467, 1.396, 24.772], [3.143, 0.037, 12.402], [2.468, 8.026, 23.306], [2.588, 9.013, 19.036], [0.718, 0.111, 24.399], [9.247, 2.485, 21.202], [4.39, 6.575, 20.697], [10.315, 4.585, 17.902], [5.966, 9.454, 24.837], [1.961, 0.024, 17.824], [9.468, 4.206, 24.83], [0.571, 8.178, 19.312], [9.696, 2.587, 14.645], [1.218, 2.691, 14.733], [0.576, 6.658, 20.802], [5.968, 1.394, 24.77], [7.718, 3.894, 23.013], [5.964, 6.645, 24.778], [6.216, 3.335, 15.178], [0.495, 1.102, 17.711], [8.195, 2.748, 11.254], [5.343, 4.961, 15.433], [2.38, 3.506, 19.329], [9.801, 6.735, 13.035], [6.122, 7.834, 20.98], [4.131, 2.272, 18.926], [6.042, 4.206, 19.109], [8.36, 4.098, 15.711], [4.417, 10.288, 18.63], [3.952, 4.722, 20.226], [9.797, 10.12, 18.024], [6.586, 8.026, 14.969], [3.296, 9.032, 13.99], [9.718, 1.581, 16.512], [4.494, 7.522, 15.422], [7.478, 1.898, 14.928], [0.93, 7.491, 16.064], [5.193, 5.763, 18.123], [0.201, 5.994, 15.322], [6.078, 3.428, 17.388], [8.176, 9.72, 15.316], [7.742, 0.335, 16.801], [9.845, 4.209, 13.551], [3.435, 7.776, 12.729], [9.363, 1.349, 13.162], [4.322, 7.918, 19.184], [9.47, 7.832, 21.277]]}, "structure_after_r2SCAN": {"cell_angstrom": [10.5, 10.5, 30.0], "elements": "Si Si O O O Si O Si Si O O Si O O Si O O O O O O Si O O Si Si Si Si O O O Si O O O O Si O Si O O O O O Si O O O Si O O Si O Si O O Si O O O Si O Si O O O O O Si O Si O Hf O Hf O O O O O O O O O Hf Hf Hf Hf O O O O O O O Hf Hf Hf O O O O O Hf Hf O O O O Hf O Hf O O O Hf O Hf Hf O Hf O O Hf O O O O Hf Hf Hf O Hf O O O O O Hf O Hf O O O U Al O O U O O O U O O O O U U O O O Al O O O O U O O O O O", "tags": "11010011101110000100101101000010011000100000001101111100010111110011101111111111112121212122211211222122222122221212212212121221212111212111122211111111111111111111111111111", "positions_angstrom": [[8.523, 6.648, 12.08], [5.725, 7.557, 9.467], [6.332, 1.3, 5.163], [3.778, 4.289, 11.965], [5.314, 8.679, 8.37], [4.929, 1.329, 6.017], [4.638, 1.896, 11.382], [7.709, 3.983, 10.5], [8.993, 1.248, 11.56], [9.841, 3.925, 6.89], [6.09, 4.018, 10.663], [2.595, 2.914, 15.505], [1.309, 3.334, 11.392], [1.359, 10.039, 5.409], [8.41, 9.022, 7.357], [3.289, 8.158, 5.59], [5.456, 6.79, 6.386], [8.334, 5.311, 11.194], [3.045, 9.826, 7.602], [9.927, 9.384, 6.928], [4.522, 6.613, 9.972], [8.284, 3.799, 7.352], [5.953, 3.258, 13.144], [4.121, 2.251, 15.386], [10.483, 0.13, 6.055], [9.923, 8.324, 18.383], [7.74, 1.018, 5.937], [6.879, 6.454, 7.081], [4.402, 2.863, 6.097], [0.426, 1.409, 6.925], [2.352, 1.333, 10.158], [3.821, 6.833, 6.369], [3.861, 0.31, 5.326], [0.698, 1.984, 19.001], [7.239, 6.887, 13.061], [8.003, 7.577, 6.752], [0.567, 2.962, 7.316], [3.082, 6.84, 7.847], [1.005, 2.197, 10.276], [7.867, 2.301, 6.924], [8.279, 9.181, 8.949], [9.19, 0.723, 5.184], [6.716, 6.516, 8.7], [3.444, 5.372, 5.742], [4.472, 10.071, 8.376], [1.948, 3.514, 6.742], [8.032, -0.021, 11.225], [4.328, 10.306, 9.948], [2.856, 9.693, 5.972], [6.749, 8.849, 17.064], [10.318, 1.175, 10.645], [3.446, 5.811, 9.059], [6.44, 8.367, 10.665], [0.215, 5.413, 13.641], [8.104, 3.951, 8.943], [0.556, 2.949, 8.934], [3.469, 4.04, 6.692], [5.802, 9.134, 13.941], [7.447, 10.14, 6.719], [2.826, 4.513, 15.464], [5.092, 3.378, 11.756], [3.524, 10.061, 15.386], [2.246, 4.641, 11.567], [1.615, 5.448, 12.825], [3.98, 4.497, 8.197], [5.157, 0.792, 7.55], [2.284, 5.407, 10.118], [1.602, 8.187, 14.729], [3.578, 0.731, 11.029], [7.414, 4.981, 6.656], [7.921, 9.039, 10.507], [8.888, 7.941, 11.18], [8.121, 6.423, 20.504], [6.0, 0.773, 16.495], [9.182, 5.322, 16.73], [2.729, 7.105, 20.911], [6.489, 5.061, 20.68], [7.634, 6.54, 15.871], [8.448, 7.975, 19.06], [8.008, 2.659, 19.137], [6.156, 2.284, 20.979], [10.105, 7.334, 17.084], [2.711, 9.147, 24.741], [8.091, 5.271, 18.626], [2.709, 2.463, 23.216], [4.392, 0.711, 20.594], [6.209, 7.712, 23.221], [6.279, 8.906, 19.133], [4.46, 6.308, 22.735], [1.296, 4.51, 20.108], [9.711, 9.143, 24.746], [7.959, 8.83, 22.928], [2.709, 1.087, 24.688], [7.618, 0.124, 18.769], [3.019, 9.827, 20.572], [4.462, -0.203, 24.313], [7.769, 1.191, 20.597], [3.955, 0.736, 16.965], [2.71, 6.337, 24.691], [0.96, 8.83, 22.925], [0.962, 6.309, 22.734], [2.266, 2.088, 16.956], [0.959, 3.58, 22.923], [6.21, 2.464, 23.216], [7.961, -0.204, 24.314], [2.707, 3.895, 24.742], [7.958, 6.31, 22.735], [2.933, 4.504, 17.94], [4.458, 1.059, 22.732], [7.96, 5.047, 24.314], [0.962, 1.058, 22.73], [9.71, 2.462, 23.215], [6.177, 10.19, 20.727], [6.211, 3.891, 24.745], [9.598, 5.089, 20.772], [4.459, 5.047, 24.316], [7.961, 1.058, 22.731], [3.928, 5.775, 16.531], [0.96, 5.046, 24.313], [9.71, 6.334, 24.688], [9.831, 3.5, 19.522], [4.46, 3.581, 22.927], [2.491, 7.116, 17.148], [9.71, 7.712, 23.22], [2.881, 2.19, 21.004], [4.463, 8.833, 22.924], [9.71, 1.082, 24.684], [3.184, -0.059, 12.377], [2.711, 7.713, 23.218], [2.823, 8.716, 18.974], [0.961, -0.203, 24.312], [9.481, 2.184, 21.097], [4.614, 6.289, 20.625], [10.412, 4.254, 17.746], [6.209, 9.141, 24.75], [2.164, -0.26, 17.782], [9.71, 3.893, 24.743], [0.783, 7.943, 19.253], [9.846, 2.388, 14.572], [1.372, 2.423, 14.607], [0.804, 6.384, 20.719], [6.211, 1.081, 24.683], [7.96, 3.581, 22.926], [6.207, 6.332, 24.69], [6.35, 3.033, 15.135], [0.71, 0.842, 17.599], [8.224, 2.639, 11.241], [5.527, 4.691, 15.411], [2.603, 3.19, 19.253], [9.797, 6.589, 13.06], [6.346, 7.546, 20.901], [4.307, 1.95, 18.839], [6.258, 3.943, 19.022], [8.426, 3.85, 15.642], [4.63, 9.983, 18.522], [4.162, 4.436, 20.141], [10.002, 9.862, 17.916], [6.704, 7.817, 14.868], [3.378, 8.867, 13.867], [9.898, 1.328, 16.433], [4.639, 7.267, 15.312], [7.666, 1.612, 14.864], [1.097, 7.196, 16.038], [5.387, 5.453, 18.016], [0.3, 5.756, 15.279], [6.214, 3.084, 17.332], [8.361, 9.436, 15.226], [7.937, 0.078, 16.696], [9.944, 4.028, 13.506], [3.475, 7.664, 12.572], [9.495, 1.197, 13.089], [4.57, 7.616, 19.092], [9.701, 7.536, 21.192]]}, "run_times": ["melt and quench of 2 cells with the learned potential PET-MAD, 64 runs (173 atoms): 2,999 to 6,741 s each on 4 vCPUs (AMD EPYC, Intel Xeon).", "r²SCAN relaxation, 126 runs (173 atoms): 633 to 6,068 s each on 16 vCPUs (AMD EPYC, Intel Xeon).", "HSE06 single point, 4 runs (173 atoms): 687 to 966 s each on 16 vCPUs (AMD EPYC, Intel Xeon)."]}